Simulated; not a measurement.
{"formula": "Zr2ON2", "space_group": "P1", "property": "piezoelectric response", "method": {"name": "r²SCAN, from the Berry phases and stresses of strained cells, the Born charges and the vibrations at Γ, at 0 K", "program": "dft", "known_error": "In our tests of r²SCAN on three crystals like wurtzite, d₃₃ was 2 to 20% from the measured one, and a soft crystal's coefficients, or those whose electrons' and atoms' parts largely cancel, can be much further off."}, "notes": ["The coefficients are the independent ones of one domain, in Voigt's notation, with x along a and y in the plane of a and b. e is for a held strain, and d for a free crystal. Both change sign in the inverted crystal.", "The remaining notes are on the crystal's structure and ground state.", "The gap in r²SCAN is typically 20 to 30% too narrow, by our tests."], "values": {"largest_longitudinal_e_C_per_m2": 0.21, "largest_longitudinal_d_pC_per_N": 0.8, "largest_shear_d_pC_per_N": 1.3, "size_of_hydrostatic_d_pC_per_N": 0.3, "largest_longitudinal_g_mV_m_per_N": 3.3, "largest_thickness_coupling_k2_percent": 0.0, "largest_shear_thickness_coupling_k2_percent": 0.1, "largest_clamped_film_e31f_C_per_m2": 0.19, "largest_harvesting_figure_GPa": 0.14, "e_C_per_m2": {"e11": -0.08, "e12": 0.04, "e13": 0.03, "e14": -0.02, "e15": -0.03, "e16": 0.07, "e21": -0.04, "e22": 0.02, "e23": 0.16, "e24": -0.01, "e25": -0.04, "e26": 0.03, "e31": -0.1, "e32": 0.05, "e33": -0.05, "e34": 0.09, "e35": 0.07, "e36": 0.02}, "d_pC_per_N": {"d11": -0.4, "d12": 0.2, "d13": 0.1, "d14": -0.2, "d15": -0.3, "d16": 0.7, "d21": -0.3, "d22": -0.1, "d23": 0.6, "d24": -0.1, "d25": -0.4, "d26": 0.3, "d31": -0.4, "d32": 0.4, "d33": -0.1, "d34": 0.8, "d35": 0.7, "d36": 0.3}}, "structure": {"cell": {"a": 8.772, "b": 8.777, "c": 8.796, "alpha": 109.43, "beta": 109.42, "gamma": 109.43}, "sites": [["Zr", "1a", 0, 0, 0], ["Zr", "1a", 0.0034, 0.5009, 0.4927], ["Zr", "1a", 0.0417, 0.7843, 0.3204], ["Zr", "1a", 0.2204, 0.7494, 0.0427], ["Zr", "1a", 0.2468, 0.0384, 0.7793], ["Zr", "1a", 0.255, 0.5306, 0.274], ["Zr", "1a", 0.2833, 0.3145, 0.5337], ["Zr", "1a", 0.4686, 0.2919, 0.2493], ["Zr", "1a", 0.5011, 0.0689, 0.5691], ["Zr", "1a", 0.5083, 0.5642, 0.0707], ["Zr", "1a", 0.5472, 0.7828, 0.8189], ["Zr", "1a", 0.7258, 0.2554, 0.0321], ["Zr", "1a", 0.7561, 0.5425, 0.7958], ["Zr", "1a", 0.7682, 0.0334, 0.2855], ["Zr", "1a", 0.7939, 0.8163, 0.5347], ["Zr", "1a", 0.9738, 0.2852, 0.7532], ["O", "1a", 0.2691, 0.9977, 0.0209], ["O", "1a", 0.2881, 0.5862, 0.5601], ["O", "1a", 0.4779, 0.9811, 0.7651], ["O", "1a", 0.4828, 0.814, 0.0487], ["O", "1a", 0.5336, 0.2929, 0.51], ["O", "1a", 0.7093, 0.0237, 0.5082], ["O", "1a", 0.7205, 0.2746, 0.3046], ["O", "1a", 0.9924, 0.5461, 0.7497], ["N", "1a", 0.0186, 0.7618, 0.5628], ["N", "1a", 0.0258, 0.2645, 0.5219], ["N", "1a", 0.0286, 0.0806, 0.7959], ["N", "1a", 0.2144, 0.2612, 0.255], ["N", "1a", 0.222, 0.4937, 0.0114], ["N", "1a", 0.2513, 0.0718, 0.5507], ["N", "1a", 0.3071, 0.8094, 0.3191], ["N", "1a", 0.4964, 0.303, 0.0142], ["N", "1a", 0.5145, 0.5245, 0.8152], ["N", "1a", 0.528, 0.5654, 0.3303], ["N", "1a", 0.7394, 0.7598, 0.7379], ["N", "1a", 0.7636, 0.3014, 0.8239], ["N", "1a", 0.7889, 0.7995, 0.2727], ["N", "1a", 0.7944, 0.0447, 0.0563], ["N", "1a", 0.9824, 0.4986, 0.2432], ["N", "1a", 0.984, 0.7709, 0.0531]], "relaxed_in": "r²SCAN", "starting_structure": "a calculated one from the Materials Project"}, "ground_state": {"method": "r²SCAN", "program": "dft", "energy_above_hull_meV_per_atom": 0, "magnetic_order": "none"}, "notes_on_the_results": {"notes": ["Elastic constants, with the atoms free and no field: C₁₁ = 350, C₁₂ = 143, C₁₃ = 145, C₂₂ = 350, C₂₃ = 148, C₃₃ = 346, C₄₄ = 102, C₅₅ = 96.9 and C₆₆ = 98.0 GPa, among others.", "The longitudinal e is largest in size along (x, y, z) = (−0.44, −0.44, 0.78), at −0.21 C/m². Of that, +0.30 comes from the electrons with the atoms held, and −0.51 from the atoms' shifts.", "A plate's most nearly longitudinal thickness vibration has a coupling k² of under 0.1%, however the plate is cut. A shear thickness vibration's k² is up to 0.1%, with the normal along (x, y, z) = (−0.21, 0.16, 0.96). Its motion is along (x, y, z) = (0.64, 0.77, 0.00), with an e of 0.12 C/m² in size and a stiffness at zero field of 108 GPa. The static permittivity along that normal is 28.1.", "In a film that its substrate holds in the plane, the transverse coefficient e₃₁,f, which is the charge on its faces for a stretch in the plane, is up to 0.19 C/m² in size, with the film's normal along (x, y, z) = (0.27, 0.56, 0.78). With that normal, e₃₁,f is −0.19 C/m² for a stretch along (x, y, z) = (0.95, −0.30, −0.11), against −0.04 for one across that. Of the −0.19, +0.27 comes from the electrons with the atoms held, and −0.46 from the atoms' shifts. The harvesting figure e₃₁,f²/ε is up to 0.14 GPa, with the normal along (x, y, z) = (0.27, 0.55, 0.79), where the film's relative permittivity is 28.7.", "In size, the largest longitudinal d is 0.8 pC/N, along (x, y, z) = (−0.43, −0.43, 0.79). The largest voltage coefficient g of a plate with electrodes on its faces, which is d over the free crystal's permittivity, both along its normal, is 3.3 mV m/N, along (x, y, z) = (−0.43, −0.43, 0.80). The largest shear coefficient of any cut is 1.3 pC/N in size, with the field along (x, y, z) = (0.45, 0.89, 0.10), and the shear in the plane normal to the field. The hydrostatic coefficient, which is the polarisation that an equal pressure on all sides gives, is 0.3 pC/N in size."]}, "run_times": {"this_property": ["r²SCAN DFPT Γ-point phonons, permittivity and Born charges with their ground state (40 atoms, 3×3×3 k-mesh, further k-points of its own for the field's response): 11 min on 16 vCPUs (Intel Xeon).", "r²SCAN single point with Berry-phase polarisation, 13 runs (40 atoms, 3×3×3 k-mesh): 19 to 40 s each on 16 vCPUs, summing to 6.7 min.", "Together these used 4.7 vCPU-hours."]}}